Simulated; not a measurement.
{"formula": "SrMg30TiO32", "space_group": "P4/mmm", "property": "refractive index and optical absorption", "method": {"name": "r²SCAN+U by independent particles, moved to HSE06's gap, without excitons, local fields, phonons or spin–orbit coupling", "program": "dft", "known_error": "We have no test on magnets, and in our tests on 54 other crystals with direct gaps over 1.2 eV, it missed the refractive index measured below the gap by 3% on average."}, "notes": ["In a magnet one shift for all transitions is crude, and those within an ion's own shell, which colour many such crystals, are missing.", "HSE06 can hold up moments and open a false gap in a compound that is really a metal, as many with one d electron or a mixed valence are.", "The onsets share the error of HSE06's gap. In our tests on seven magnetic oxides of Ti or V, HSE06's gap was 0.9 to 2.2 eV wider than the measured one.", "The remaining notes are on the crystal's structure and ground state.", "In our tests on oxides, the gap in r²SCAN with a U missed measured ones by 0.5 eV on average, and was about as often too wide as too narrow.", "r²SCAN+U can choose the wrong magnetic order, or give one to a crystal that really has none."], "caution": "Some of these results are doubtful; see the notes after them.", "values": {"refractive_index_at_long_wavelengths": 1.74, "electronic_permittivity": 3.03, "refractive_index_at_589_nm": 1.76, "birefringence_at_long_wavelengths": 0.0, "birefringence_at_589_nm": 0.0, "abbe_number": null, "onset_of_direct_absorption_at_1_per_μm_eV": 5.68, "onset_above_band_gap_eV": 3.96, "onset_of_direct_absorption_at_10_per_μm_eV": 6.31, "direct_absorption_at_589_nm_per_μm": 0.0063, "efficiency_of_an_ideal_solar_cell_0.5_μm_thick_by_direct_absorption_percent": 0.2}, "structure": {"cell": {"a": 8.507, "c": 8.526}, "sites": [["Sr", "1a", 0, 0, 0], ["Mg", "1b", 0, 0, 0.5], ["Mg", "1d", 0.5, 0.5, 0.5], ["Mg", "2e", 0, 0.5, 0.5], ["Mg", "2f", 0, 0.5, 0], ["Mg", "4j", 0.253, 0.253, 0], ["Mg", "4k", 0.2506, 0.2506, 0.5], ["Mg", "8s", 0.2553, 0, 0.2556], ["Mg", "8t", 0.2504, 0.5, 0.2519], ["Ti", "1c", 0.5, 0.5, 0], ["O", "2g", 0, 0, 0.2703], ["O", "2h", 0.5, 0.5, 0.2611], ["O", "4i", 0, 0.5, 0.2543], ["O", "4l", 0.27, 0, 0], ["O", "4m", 0.2533, 0, 0.5], ["O", "4n", 0.2482, 0.5, 0], ["O", "4o", 0.2493, 0.5, 0.5], ["O", "8r", 0.2498, 0.2498, 0.2495]], "relaxed_in": "r²SCAN+U (U = 1.4 eV on Ti)", "starting_structure": "a calculated one from the Materials Project"}, "ground_state": {"method": "r²SCAN+U", "program": "dft", "energy_above_hull_meV_per_atom": 62, "magnetic_order": "ferromagnetic", "kind_of_order_is_decided_in_this_method": false}, "notes_on_the_results": {"notes": ["Every transition is moved up by 0.31 eV, which makes the least direct gap 1.75 eV, as in HSE06. The band gap in HSE06 is 1.72 eV, and without phonons nothing is absorbed between the two. The calculated cell is nearly 32 copies of a smaller one, whose bands it folds together, so the least direct gap here may be an indirect gap of that smaller cell.", "The transition across r²SCAN+U's least direct gap, at Γ in this cell's folded zone, is forbidden or nearly so: its Kane energy 2|p|²/m is under 0.01 eV. No transition at that point up to 3.0 eV higher has a mean Kane energy of 1 eV.", "Direct absorption that is under 1 per μm, but can still matter in a thick piece, begins at the least direct gap of 1.75 eV.", "Some polarisation reaches 1 per μm at 5.23 eV, and at 5.69 eV all of them do, a spread of 0.45 eV. By axis, it is first reached at 5.69 eV across c and 5.23 eV along c. In between, the strongest absorption falls back to 0.92 per μm, at 5.34 eV.", "Light of 589 nm lies above the direct gap, so the index there is the real part of a complex one, which we haven't tested and which can change fast with the wavelength. The index rises by 0.0141 from 656 to 486 nm, for an Abbe number of 54.0, which doesn't count, since the crystal absorbs at or near those wavelengths.", "Sunlight (AM1.5G) offers 21.8 mA/cm² above the band gap of 1.72 eV, of which a film 500 nm thick on a mirror, with no reflection at its front, absorbs 0.2. With only the radiative loss of a perfect absorber with that gap, a film's efficiency would be 0.2%.", "The remaining notes are on the crystal's structure and ground state.", "The lowest calculated mixture of competing phases rests on the fitted energy of Ti, with which that metal's compounds are usually off by 0.1 eV for each of its atoms, and seldom by over 0.3. Alloys and other metal-rich compounds of Ti are left out in r²SCAN+U, and one of them might lower the mixture.", "The magnetic order is undecided, since the lowest states are too close to rank with confidence. The spins lie 8.5 Å or more apart and hardly couple, so they would be paramagnetic at all but the lowest temperatures."]}, "run_times": {"this_property": ["HSE06 single point with band energies, 2 runs (64 atoms, 8 k-points, bands at 4 k-points, spin-polarised): 63 to 84 s each on 32 vCPUs (Intel Xeon).", "PBEsol+U single point, 2 runs (64 atoms, 4 k-points, spin-polarised): 12 to 25 s each on 4 vCPUs.", "PBEsol+U search for the lowest filling of the orbitals (64 atoms, 4 k-points, spin-polarised, light settings): 65 s on 16 vCPUs (Intel Xeon).", "r²SCAN+U single point with independent-particle optics (64 atoms, 72 k-points, 36-point k-mesh for the optics, 420 bands, k·p interpolation between the k-points, spin-polarised): 3.7 min on 16 vCPUs (Intel Xeon).", "r²SCAN+U single point with independent-particle optics (64 atoms, 72 k-points, 1 k-point for the optics, 86 empty bands, spin-polarised): 98 s on 16 vCPUs (Intel Xeon).", "Together these used 3.1 vCPU-hours."]}}